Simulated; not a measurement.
{"what": "The passage of one Ti atom through monolayer 1H-MoTe₂ with one Mo vacancy.", "series": ["Metals through monolayer 1H-MoTe₂ with one Mo vacancy (the metal changes)", "Ti through openings in monolayer 1H-MoTe₂ (the opening changes)", "Ti through sheets with one metal vacancy (the sheet changes)"], "method": "Plane-wave PAW DFT in our DFT code, with a smooth cutoff about 450 eV, Gaussian smearing of 0.01 eV, a dipole correction and a search for lower electronic states at each minimum and top. Structures, and every value that names no other method, are from r²SCAN+rVV10 on Γ alone, at its own lattice constant. The values of HSE06+rVV10, rev-vdW-DF2, RPBE are single points at those structures, and not their own minima or saddles. HSE06's rVV10 has our DFT code's own fitted damping. RPBE has no dispersion. VASP 6.6.1 repeated r²SCAN+rVV10's single points with its own PAW datasets, at 600 eV. Each value under energies includes the change that r²SCAN+rVV10 gave on a Γ-centred 3×3 k-mesh. The periodic cell is neutral, with one guest, and the sheet free-standing, with no substrate, metal film or field. Energies are static, with no zero-point or thermal terms, and with collinear spin and no spin–orbit coupling.", "search": "The learned potential PET-MAD-S 1.6 proposed the structures: it dropped the atom on up to ten spots of each face (or of one, where they're alike) and put it at 16 random places in the sheet, all within 2.6 Å of the defect's middle. The minima and tops given here were then relaxed in r²SCAN+rVV10, with every atom free and the cell fixed, the tops by a climbing elastic band. The atom was also dropped into the widest channel, and straight over the potential's best landing, in r²SCAN+rVV10 itself. The path is the lowest over all those hops, which may be joined through copies by symmetry. Hops that looked far lower than the highest weren't climbed. No path was tried on which the atom stays behind in place of one of the sheet's, so a lower route may exist.", "lab_check": "The barriers are unchecked, as we found no measured one for a metal's passage through a known opening. Against related measurements, mostly on supported sheets or bulk crystals, r²SCAN+rVV10 missed two of our marks. Taking a top under the free atom's energy plus 0.3 eV as passable, it gave 4 of 5 reported outcomes (3 of them inferred with DFT's help), but not the only one that was blocked, Au at bilayer silica. For K on graphene it gave a binding 46% (0.46 eV) stronger, and a height just over 7% lower, than those on graphite, against marks of 25% and 7%. It met our marks on 6 bond lengths in graphene's holes (1.2% off on average; 4 are EXAFS fits of N-doped carbon powders) and on adatoms' sites and magnetism (5 of 6 right, but not Co's site).", "known_errors": "The search can miss a lower path or minimum. A second one, with other random starts and twice the effort, moved 5 of 58 random cases' barriers by over 0.1 eV: one down by 0.4 eV (53%), and four up by 8 to 14%. Another learned potential led DFT to a barrier over 0.1 eV lower in 2 of 27 (by 4 to 5%), and to such a deeper minimum in 1 of 28 (by 7% of its binding). Cells about twice as large moved 10 barriers by 0.05 eV on average (1.5% of their mean, but 45% of the smallest), and their binding energies by up to 7%, though the cases that depend most on the k-mesh weren't among them. In 4 cases VASP, on the same structures, differed by up to 0.02 eV in the barrier (at most 8%) and up to 0.13 eV in the binding energy (29% of that one).", "definitions": "A minimum counts if the guest has pulled none of the sheet's atoms from its place and lies within 3.4 Å of the defect's axis, or else only where no other was found. A landing is the lowest such one that an atom dropped from that side relaxed into, which can lie within the sheet, or at which the proposed paths stopped at over 2.3 Å from the middle on that side, if the way from there has the same top. A barrier is the path's top over that landing, so it leaves out the energy to get away again afterwards. The binding energy is the free atom's and the empty sheet's, less that of the deepest minimum that counts, which needn't lie on the path. A height is over the sheet's middle plane, as that lies about the atom. The solid metal is hcp Ti.", "doubts": ["Some of these results are doubtful; see the notes after them."], "empty_sheet": {"cell": "Te42Mo20", "unstrained_lattice_constant_A": 3.54, "faces_are_alike": true, "widest_straight_channel_radius_to_the_nuclei_A": 2.06, "cell_moment_muB": {"r²SCAN+rVV10": 4.0, "HSE06+rVV10": 4.0, "rev-vdW-DF2": 4.0, "RPBE": 4.0, "r²SCAN+rVV10 in VASP": 4.0}, "highest_filled_and_lowest_empty_level_from_the_upper_vacuum_eV": {"r²SCAN+rVV10": [-4.87, -4.43], "HSE06+rVV10": [-5.09, -4.28]}, "about": "This is the lowest form that was found from starts near the plain cut. One whose atoms have hopped to other sites could be lower.", "largest_move_as_the_opening_relaxed_A": 0.32}, "free_atom_moment_muB": {"r²SCAN+rVV10": 4.0, "HSE06+rVV10": 2.0, "rev-vdW-DF2": 3.47, "RPBE": 3.67, "r²SCAN+rVV10 in VASP": 4.0}, "outcome": "A trap lies on the path, out of which the atom has to climb about 5.5 eV in r²SCAN+rVV10, more than the barrier from above. In r²SCAN+rVV10 the opening holds the atom 7.6 eV more tightly than the perfect sheet does, so getting away costs more than passing.", "energies": {"barrier_from_above_eV": {"r²SCAN+rVV10": 0.14, "HSE06+rVV10": 0.07, "rev-vdW-DF2": 0.15, "RPBE": 0.12, "r²SCAN+rVV10 in VASP": 0.14}, "binding_energy_eV": {"r²SCAN+rVV10": 9.38, "HSE06+rVV10": 9.32, "rev-vdW-DF2": 9.63, "RPBE": 8.94, "r²SCAN+rVV10 in VASP": 9.36}, "top_over_the_free_atom_eV": {"r²SCAN+rVV10": -3.87, "HSE06+rVV10": -3.83, "rev-vdW-DF2": -4.22, "RPBE": -3.61, "r²SCAN+rVV10 in VASP": -3.87}, "top_over_the_deepest_minimum_eV": {"r²SCAN+rVV10": 5.51, "HSE06+rVV10": 5.49, "rev-vdW-DF2": 5.41, "RPBE": 5.32, "r²SCAN+rVV10 in VASP": 5.48}, "deepest_minimum_over_the_solid_metal_eV": {"r²SCAN+rVV10": -4.5}, "top_over_the_solid_metal_eV": {"r²SCAN+rVV10": 1.0}, "deepest_minimum_over_an_adatom_on_the_perfect_sheet_eV": {"r²SCAN+rVV10": -7.56, "HSE06+rVV10": -7.49, "rev-vdW-DF2": -7.67, "RPBE": -7.5}, "top_over_an_adatom_on_the_perfect_sheet_eV": {"r²SCAN+rVV10": -2.05, "HSE06+rVV10": -2.0, "rev-vdW-DF2": -2.26, "RPBE": -2.17}}, "agreement": {"barrier_from_above": "The 4 functionals span 0.08 eV (57% of r²SCAN+rVV10's value), and agree on the sign.", "binding_energy": "The 4 functionals span 0.69 eV (7% of r²SCAN+rVV10's value), and agree on the sign.", "top_over_the_free_atom": "The 4 functionals span 0.61 eV (16% of r²SCAN+rVV10's value), and agree on the sign."}, "landing_from_above": {"height_A": 2.98, "nearest_neighbours_A": {"Te": [2.56, 2.57, 2.58]}, "guest_hirshfeld_moment_muB": 1.22, "guest_bader_charge_e": 1.21, "largest_move_of_a_sheet_atom_A": 0.47, "cell_moment_muB": {"r²SCAN+rVV10": 2.0, "HSE06+rVV10": 2.0, "rev-vdW-DF2": 2.0, "RPBE": 2.0, "r²SCAN+rVV10 in VASP": 2.0}, "highest_filled_and_lowest_empty_level_from_the_upper_vacuum_eV": {"r²SCAN+rVV10": [-4.44, -3.99], "HSE06+rVV10": [-4.74, -3.94]}}, "deepest_minimum": {"height_A": -0.0, "nearest_neighbours_A": {"Te": [2.73, 2.73, 2.73, 2.73, 2.77, 2.77]}, "guest_hirshfeld_moment_muB": 0.21, "guest_bader_charge_e": 1.42, "largest_move_of_a_sheet_atom_A": 0.34, "cell_moment_muB": {"r²SCAN+rVV10": 2.0, "HSE06+rVV10": 2.0, "rev-vdW-DF2": 0.0, "RPBE": 0.0, "r²SCAN+rVV10 in VASP": 2.0}, "highest_filled_and_lowest_empty_level_from_the_upper_vacuum_eV": {"r²SCAN+rVV10": [-5.04, -4.75], "HSE06+rVV10": [-5.29, -4.58]}}, "top_of_the_path": {"height_A": 2.75, "nearest_neighbours_A": {"Te": [2.57, 2.58, 2.58]}, "guest_hirshfeld_moment_muB": 1.2, "guest_bader_charge_e": 1.25, "largest_move_of_a_sheet_atom_A": 0.72, "cell_moment_muB": {"r²SCAN+rVV10": 2.0, "HSE06+rVV10": 2.0, "rev-vdW-DF2": 2.0, "RPBE": 2.0, "r²SCAN+rVV10 in VASP": 2.0}, "highest_filled_and_lowest_empty_level_from_the_upper_vacuum_eV": {"r²SCAN+rVV10": [-4.5, -4.02], "HSE06+rVV10": [-4.88, -4.06]}, "energy_of_bending_the_sheet_alone_eV": 0.89}, "path": {"about": "From above to below, in r²SCAN+rVV10, without the finer mesh. Energies count from the landing from above, and the images' include the smearing's entropy.", "steps": [{"minimum_eV": 0.0, "height_A": 2.98, "nearest_neighbours_A": {"Te": [2.56, 2.57, 2.58]}}, {"hop": "climbed", "top_eV": 0.14, "images_height_A": [2.98, 2.75, 2.09, 1.27, 0.51, 0.16, -0.0], "images_eV": [0.0, 0.14, 0.04, -1.34, -4.13, -5.14, -5.37], "images_cell_moment_muB": [2.0, 2.0, 2.0, 2.0, 2.0, 2.0, 2.0]}, {"minimum_eV": -5.37, "height_A": -0.0, "nearest_neighbours_A": {"Te": [2.73, 2.73, 2.73, 2.73, 2.77, 2.77]}}, {"hop": "a copy of another by symmetry", "top_eV": 0.14, "images_height_A": [0.0, -0.16, -0.51, -1.27, -2.09, -2.75, -2.98], "images_eV": [-5.37, -5.14, -4.13, -1.34, 0.04, 0.14, 0.0], "images_cell_moment_muB": [2.0, 2.0, 2.0, 2.0, 2.0, 2.0, 2.0]}, {"minimum_eV": 0.0, "height_A": -2.98, "nearest_neighbours_A": {"Te": [2.56, 2.57, 2.58]}}], "crosses_this_far_from_the_axis_A": 0.1}, "structures": {"about": "Cartesian positions in Å, from r²SCAN+rVV10, of the guest and of 24 of the sheet's atoms about its way.", "cell": [[15.928, 3.065, 0.0], [-10.619, 12.261, 0.0], [0.0, 0.0, 18.0]], "empty": ["Te 1.80 -1.00 1.67", "Te 1.80 -1.00 -1.67", "Mo -1.86 3.22 0.00", "Te 0.00 1.91 1.51", "Te 0.00 1.90 -1.51", "Te -1.76 5.14 1.86", "Te -1.76 5.14 -1.86", "Mo 3.71 -0.03 0.00", "Mo 1.85 3.23 0.00", "Te 3.54 2.03 1.79", "Te 3.54 2.03 -1.79", "Te -3.57 -4.09 1.83", "Te -3.57 -4.09 -1.83", "Mo -1.83 -3.14 0.00", "Te 0.00 -4.06 1.80", "Te 0.00 -4.06 -1.80", "Mo -3.72 -0.03 0.00", "Te -1.80 -1.00 1.67", "Te -1.80 -1.00 -1.67", "Te -3.55 2.03 1.79", "Te -3.55 2.03 -1.79", "Mo 1.83 -3.14 0.00", "Te 3.58 -4.09 1.83", "Te 3.57 -4.09 -1.83"], "landing_from_above": ["Ti -0.01 0.00 3.09", "Te 1.96 -1.10 1.86", "Te 1.72 -0.99 -1.58", "Mo -1.83 3.19 0.01", "Te 0.02 2.24 1.84", "Te 0.00 1.98 -1.58", "Te -1.79 5.18 1.83", "Te -1.77 5.13 -1.85", "Mo 3.66 0.03 0.01", "Mo 1.85 3.16 0.01", "Te 3.57 2.07 1.80", "Te 3.53 2.04 -1.82", "Te -3.61 -4.16 1.82", "Te -3.56 -4.10 -1.84", "Mo -1.85 -3.17 0.03", "Te 0.00 -4.11 1.79", "Te 0.00 -4.06 -1.78", "Mo -3.67 -0.03 0.02", "Te -2.00 -1.16 1.92", "Te -1.70 -0.98 -1.55", "Te -3.56 2.04 1.78", "Te -3.52 2.02 -1.78", "Mo 1.85 -3.17 0.02", "Te 3.60 -4.14 1.83", "Te 3.56 -4.10 -1.84"], "deepest_minimum": ["Ti -0.04 0.03 0.00", "Te 1.80 -1.04 1.77", "Te 1.81 -1.04 -1.77", "Mo -1.81 3.09 0.00", "Te 0.00 2.08 1.80", "Te 0.00 2.08 -1.80", "Te -1.78 5.12 1.80", "Te -1.78 5.12 -1.80", "Mo 3.64 -0.04 0.00", "Mo 1.77 3.17 0.00", "Te 3.52 2.04 1.77", "Te 3.52 2.04 -1.77", "Te -3.56 -4.11 1.83", "Te -3.56 -4.11 -1.83", "Mo -1.85 -3.12 0.00", "Te 0.00 -4.07 1.77", "Te 0.00 -4.07 -1.77", "Mo -3.58 0.03 0.00", "Te -1.81 -1.04 1.80", "Te -1.81 -1.04 -1.80", "Te -3.55 2.05 1.81", "Te -3.55 2.05 -1.81", "Mo 1.85 -3.13 0.00", "Te 3.57 -4.11 1.83", "Te 3.57 -4.11 -1.83"], "top_of_the_path": ["Ti 0.00 0.00 2.90", "Te 2.09 -1.21 2.01", "Te 1.70 -0.99 -1.53", "Mo -1.82 3.20 0.04", "Te 0.00 2.42 2.01", "Te -0.01 1.97 -1.53", "Te -1.81 5.23 1.81", "Te -1.77 5.12 -1.84", "Mo 3.64 0.02 0.05", "Mo 1.83 3.16 0.05", "Te 3.57 2.07 1.82", "Te 3.50 2.03 -1.78", "Te -3.62 -4.17 1.80", "Te -3.55 -4.10 -1.85", "Mo -1.85 -3.17 0.02", "Te 0.00 -4.12 1.78", "Te 0.01 -4.05 -1.77", "Mo -3.67 -0.03 0.02", "Te -2.06 -1.20 1.95", "Te -1.70 -0.99 -1.56", "Te -3.57 2.05 1.79", "Te -3.50 2.02 -1.78", "Mo 1.87 -3.17 0.04", "Te 3.63 -4.19 1.81", "Te 3.55 -4.10 -1.84"]}, "notes_on_the_results": {"doubts": ["The top is a crossing of two electronic states, and not a smooth saddle. Other functionals would put that crossing elsewhere, so their single points there are probably too low."]}, "run_times": ["relaxation with r²SCAN+rVV10 in our DFT code (3 atoms): 9 s on 8 vCPUs (AMD EPYC).", "starting structures, relaxed by the learned potential PET-MAD-S 1.6 (62 atoms): 40 s on 4 vCPUs (AMD EPYC).", "r²SCAN+rVV10 relaxations in our DFT code, with searches for lower electronic states, 26 runs (62 to 63 atoms): 270 to 2,762 s each on 16 vCPUs (AMD EPYC).", "a search for resting places and paths, by the learned potential PET-MAD-S 1.6 (63 atoms): 297 s on 8 vCPUs (AMD EPYC).", "r²SCAN+rVV10 climbing elastic band in our DFT code, with a search for lower electronic states at its top (63 atoms): 4,498 s on 16 vCPUs (AMD EPYC).", "single points in our DFT code, with searches for lower electronic states, by r²SCAN+rVV10, rev-vdW-DF2, RPBE, 5 runs (1 to 63 atoms): 459 to 2,764 s each on 16 vCPUs (AMD EPYC).", "HSE06+rVV10 single point in our DFT code, started from r²SCAN+rVV10's, with searches for lower electronic states, 4 runs (62 to 63 atoms): 86 to 123 s each on one H200.", "single points in our DFT code, with searches for lower electronic states, by r²SCAN+rVV10 (62 atoms): 404 s on 16 vCPUs (AMD EPYC).", "HSE06+rVV10 single point in our DFT code, started from r²SCAN+rVV10's, with searches for lower electronic states (1 atoms): 15 s on one H100.", "r²SCAN+rVV10 single points of the free atom in our DFT code, from 2 starts of its spin, with searches for lower electronic states (1 atoms): 104 s on 8 vCPUs (AMD EPYC).", "rev-vdW-DF2 single points of the free atom in our DFT code, from 2 starts of its spin, with searches for lower electronic states (1 atoms): 72 s on 8 vCPUs (AMD EPYC).", "RPBE single points of the free atom in our DFT code, from 2 starts of its spin, with searches for lower electronic states (1 atoms): 42 s on 8 vCPUs (AMD EPYC).", "HSE06+rVV10 single points of the free atom in our DFT code, from 2 starts of its spin, with searches for lower electronic states (1 atoms): 213 s on 8 vCPUs (AMD EPYC).", "r²SCAN+rVV10 relaxation of the solid metal in our DFT code (2 atoms): 10 s on 8 vCPUs (AMD EPYC)."]}